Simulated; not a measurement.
{"formula": "BaSn2O3", "space_group": "C2/c", "property": "relaxed structure and formation energy", "method": {"name": "r²SCAN", "program": "dft", "known_error": "On oxides and halides in our tests, it missed measured formation enthalpies by 0.07 eV per atom and volumes by 1% on average. Its competing phases and elements may have used any of our builds. Put on one zero, their energies agreed within 0.13 meV per atom in nine of ten, but about one magnetic run in fifty ended in another state."}, "notes": ["A learned potential took the relaxation's first steps, and DFT finished it. No distortion of lower symmetry was looked for, except any that an order of spins or orbitals brings, so the crystal may be unstable against one.", "The values with spin–orbit coupling rest on a further run, with no atom moved. All the others leave it out.", "The hull is built from a list of measured and predicted phases of these elements, in the same method. Most of those were relaxed by a learned potential and then loosely by DFT, which in a few left the potential's cell as it was.", "A label such as O1 counts that element's sites, in the structure's order.", "The formation energy is relative to bcc Ba, grey Sn and O₂ molecules.", "Our list of phases has no other structure of this formula, so none was compared.", "The gap in r²SCAN is typically 20 to 30% too narrow, by our tests."], "values": {"formation_energy_eV_per_atom": -1.969, "energy_above_hull_meV_per_atom": 83, "cohesive_energy_eV_per_atom": 4.82, "band_gap_eV": 1.38, "gap_is_direct": false, "least_direct_gap_eV": 1.79, "density_g_per_cm3": 5.59, "volume_Å3_per_atom": 20.91, "magnetic_order": "none", "formation_energy_with_spin_orbit_eV_per_atom": -1.963, "band_gap_with_spin_orbit_eV": 1.37, "least_direct_gap_with_spin_orbit_eV": 1.79, "dimensions_of_bonding": 3, "is_polar": false, "nearest_neighbours_Å": {"Sn–O": 2.05, "Ba–O": 2.64}, "neighbours": {"Ba": "6 O (2 at 2.64, 2 at 2.70 and 2 at 3.11 Å)", "Sn": "3 O (1 at 2.05, 1 at 2.09 and 1 at 2.10 Å) [distorted SnO₃ trigonal pyramid]", "O1": "2 Sn at 2.05 Å (151° apart) and 2 Ba at 3.11 Å", "O2": "2 Sn at 2.09 and 2.10 Å (100° apart) and 2 Ba at 2.64 and 2.70 Å"}, "shortest_distances_of_other_pairs_Å": {"Sn–Sn": 3.2, "Ba–Sn": 3.85}, "lowest_mixture_of_other_formulas": [{"formula": "BaSnO3", "space_group": "Pm-3m", "share_of_atoms": 0.833, "formation_energy_eV_per_atom": -2.463, "structure_is_from": "the Materials Project"}, {"formula": "Sn", "share_of_atoms": 0.167}], "energy_above_that_mixture_meV_per_atom": 83}, "structure": {"cell": {"a": 5.69, "b": 10.82, "c": 8.152, "beta": 90.81}, "sites": [["Ba", "4e", 0, 0.0125, 0.25], ["Sn", "8f", 0.0063, 0.3238, 0.5066], ["O", "4e", 0, 0.6285, 0.25], ["O", "8f", 0.1341, 0.1418, 0.5189]], "relaxed_in": "r²SCAN", "before_relaxation": {"source": "a calculated one from the Open Quantum Materials Database", "space_group": "C2/c", "cell": {"a": 5.667, "b": 10.917, "c": 8.105, "beta": 91.62}, "sites": [["Ba", "4e", 0, 0.0131, 0.25], ["Sn", "8f", 0.0029, 0.3246, 0.5037], ["O", "4e", 0, 0.621, 0.25], ["O", "8f", 0.1322, 0.142, 0.5216]]}}, "notes_on_the_results": {"notes": ["Through its 6 O, Ba shares edges with 2 Ba and 2 Sn, and corners with 2 Ba (Ba–O–Ba 132°) and 8 Sn. Through its 3 O, Sn shares edges with 1 Ba and 1 Sn, and corners with 4 Ba and 1 Sn (Sn–O–Sn 151°).", "The relaxed crystal is itself among the listed phases, one from OQMD.", "No moments survive from a start with parallel spins.", "The band gap is indirect, from a point near k = (0.16, 0.05, 0.02) to the zone-boundary point k = (0.5, 0.5, −0.5). The least direct gap lies at a point near k = (0.37, 0.46, 0.07). Here k is in the reciprocal axes of the conventional cell."]}, "run_times": {"relaxation_and_ground_state": ["The learned potential PET-MAD, first guess at the structure, which DFT may not use (12 atoms): 17 s on 4 vCPUs (AMD EPYC).", "r²SCAN single point, 3 runs (12 atoms): from 5 s (24 k-points) to 13 s (180 k-points) on 4 vCPUs, summing to 28 s.", "r²SCAN relaxation (12 atoms, 45 k-points, 6 steps): 12 s on 4 vCPUs (Intel Xeon 6975P-C).", "r²SCAN single point with band energies, 2 runs (12 atoms, 45 k-points): 23 s (bands at 51 k-points) and 27 s (bands at 64 k-points) on 4 vCPUs (Intel Xeon).", "r²SCAN single point with band energies (12 atoms, 45 k-points, bands at 15 k-points): 8 s on 16 vCPUs (AMD EPYC).", "r²SCAN+SOC single point with band energies (12 atoms, 24 k-points, bands at 14 k-points): 16 s on 4 vCPUs (Intel Xeon 6975P-C).", "Together these used 10 vCPU-minutes."]}}